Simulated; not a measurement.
{"formula": "V2O3(SeO3)2", "space_group": "P2_1/c", "property": "point defect", "of": {"defect": "interstitial V"}, "method": {"name": "HSE06 supercell at one k-point, with the atoms held where r²SCAN+rVV10 left them after a search in PBEsol, and corrected for its size", "program": "VASP 6.6.1, with our DFT code for the band gap and the permittivities, and pydefect 0.10.1 for the correction"}, "notes": ["Charges from +5 to +1 were calculated, in a supercell of 104 atoms whose images lie 9.9 Å apart. There, at one mean-value k-point, away from Γ, VASP relaxed 28 defect structures with PBEsol, and then, with r²SCAN+rVV10, the best at each charge that the defect held. A relaxation stops, often at its first step in the second functional, once it is predicted to gain under 4 meV more in the first or 8 meV in the second, and that gain is counted. One that runs out of steps may have up to 50 meV left. The size correction (after Kumagai and Oba) uses a static permittivity of 5 to 26 by axis.", "VASP then ran HSE06 on five of the defect's structures and on the perfect cell, with the atoms held. Those are the states that were stable in r²SCAN or might become so, with any other spin that lay lowest in PBEsol but that neither of the two could hold, and the hybrid hasn't tested any other charge. The valence-band top is the perfect cell's highest level, moved by r²SCAN's step from its k-point to the true top, and the gap of 3.3 eV is HSE06's by our DFT code.", "Only its likeliest places were calculated, so a lower one may have been missed. Only the nearest neighbours are listed, so longer bonds may be left out.", "In such a compound of V, HSE06's gap may be too wide as well as too narrow, and the levels' depths err with it.", "The remaining notes are on the crystal's structure and ground state.", "In our tests on thirteen oxides of pentavalent V, the gap in r²SCAN was from 13% narrower than the measured one to 30% wider, and more often wider."], "caution": "Some of these results are doubtful; see the notes after them.", "structure": {"cell": {"a": 7.046, "b": 7.008, "c": 13.91, "beta": 101.2}, "sites": [["V", "4e", 0.0385, 0.1688, 0.4253], ["V", "4e", 0.388, 0.1286, 0.6313], ["Se", "4e", 0.0435, 0.72, 0.3581], ["Se", "4e", 0.4016, 0.6787, 0.6266], ["O", "4e", 0.0643, 0.537, 0.8412], ["O", "4e", 0.0918, 0.6967, 0.4829], ["O", "4e", 0.1708, 0.1707, 0.8932], ["O", "4e", 0.1864, 0.0618, 0.5305], ["O", "4e", 0.2023, 0.7355, 0.1656], ["O", "4e", 0.2025, 0.1924, 0.1654], ["O", "4e", 0.4672, 0.0974, 0.766], ["O", "4e", 0.4717, 0.7281, 0.4073], ["O", "4e", 0.4924, 0.1029, 0.3867]], "relaxed_in": "r²SCAN+rVV10", "starting_structure": "a calculated one from the Materials Project"}, "values": {"host_band_gap_eV": 3.3, "stable_charges": [5, 4, 3, 2, 0], "further_charges_may_be_stable": true, "transition_levels": [{"charges": "+5/+4", "above_valence_band_eV": 0.06, "below_conduction_band_eV": 3.24}, {"charges": "+4/+3", "above_valence_band_eV": 0.83, "below_conduction_band_eV": 2.47}, {"charges": "+3/+2", "above_valence_band_eV": 1.42, "below_conduction_band_eV": 1.89}, {"charges": "+2/0", "above_valence_band_eV": null, "below_conduction_band_eV": null}]}, "ground_state": {"method": "r²SCAN+rVV10", "program": "our DFT code", "energy_above_hull_meV_per_atom": 0, "magnetic_order": "none"}, "notes_on_the_results": {"notes": ["As the Fermi level rises through the gap, the defect's charge goes from +5 to +4, then +3, then +2, then 0. (+5/+4) lies 0.06 eV above the valence-band top and 3.24 eV below the conduction-band bottom. (+4/+3) lies 0.83 eV above the valence-band top and 2.47 eV below the conduction-band bottom. (+3/+2) lies 1.42 eV above the valence-band top and 1.89 eV below the conduction-band bottom. (+2/0) isn't settled: at a charge of 0, a further electron may well be held like the one before it, but this method can't show by how much. It isn't known whether the defect can turn negative.", "Counting from the valence-band top, the study from r²SCAN+rVV10's energies, in the same gap, has (+5/+4) at 0.71 eV; (+4/+3) at 1.17 eV; (+3/+2) at 1.86 eV; (+2/+1) not settled; (+1/0) not settled. Not all of that study's levels are settled.", "At a charge of +3, with two unpaired electrons and 86% of the atoms' spin on one V, it has 6 O at 1.90 to 2.15 Å. At a charge of +2, with three unpaired electrons and 90% of the atoms' spin on two V, it has 6 O at 1.89 to 2.19 Å. At a charge of +4, with one unpaired electron and 87% of the atoms' spin on one V, it has 6 O at 1.81 to 2.02 Å, and one O atom has moved 0.8 Å towards it. At a charge of +1, with four unpaired electrons and 79% of the atoms' spin on five V, it has 6 O at 1.82 to 2.12 Å. At a charge of +5, it has 5 O at 1.75 to 1.98 Å, and one O atom has moved 0.8 Å towards it.", "At a charge of +1, HSE06 leaves a force of 2.4 eV/Å, net of any in the perfect cell, on an atom, so that state might gain up to some tenths of an eV by relaxing.", "Where V has a partly filled d or f shell, its levels are less sure, since its structures and spins come from semilocal functionals, and a hybrid too can misplace such a shell. That near the valence-band top, and at so high a charge, (+5/+4) may not lie in the gap at all, given the error of the correction for the cell's size. At a charge of +5 the correction for the cell's size is 3.7 eV. It takes the charge as a point, and hasn't been tested here at so high a charge, so what rests on that state is less sure than usual.", "The remaining notes are on the crystal's structure and ground state.", "Learned potentials relaxed some other structures of this formula and put them higher, and DFT didn't calculate them, so one may still be lower."], "on_the_method": {"known_error": "This sort of defect wasn't checked systematically, but donors' levels deeper than 0.1 eV were 0.3 eV from measured ones on average, and anion vacancies' 0.5 eV."}}, "run_times": {"this_property": ["Our DFT code, r²SCAN single point, 2 runs (52 atoms): 10 s (18 k-points) and 24 s (72 k-points) on 16 vCPUs (AMD EPYC).", "Our DFT code, r²SCAN single point with band energies, 3 runs (52 atoms): from 13 s (18 k-points, bands at 5 k-points) to 37 s (18 k-points, bands at 66 k-points) on 16 vCPUs (AMD EPYC), summing to 64 s.", "Our DFT code, HSE06 single point (52 atoms, 18 k-points): 4.8 min on 32 vCPUs (AMD EPYC).", "Our DFT code, r²SCAN DFPT Γ-point phonons, permittivity and Born charges with their ground state (52 atoms, 24 k-points, further k-points of its own for the field's response): 5.8 min on 16 vCPUs (AMD EPYC).", "pydefect, finite-size charge corrections, 40 runs: 2 to 4 s each on 4 vCPUs (AMD EPYC), summing to 2.1 min.", "Its runs, timed or not, include those on the perfect crystal, and the semilocal search for the defect's structures."]}}